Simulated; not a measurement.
{"formula": "BaP2", "space_group": "P2_1/c", "property": "Seebeck coefficient against doping and temperature", "of": {"carriers": "electrons"}, "method": {"name": "Boltzmann equation at a constant relaxation time, on HSE06's bands with spin–orbit coupling, as our own script fitted them to its levels and r²SCAN's", "program": "The DFT code and BoltzTraP2 26.3.1", "known_error": "In our tests on 16 doped crystals with gaps under 1 eV in r²SCAN, it missed 66 measured coefficients by 20 μV/K in the median, and nine in ten by under 70. Our checks add no k-points between the lines that a note describes, so a value can occasionally be off by several times what they show, above all where many bands cross near an edge, as in a supercell."}, "notes": ["Each mass is that of one parabolic band with as many electrons and the same conductivity or Seebeck coefficient. Those are of the electrons alone, and count the undoped crystal's own among them.", "The values without an axis are for grains of all orientations side by side. In so low a symmetry the axes are the conductivity's principal ones, which are found anew at each doping and temperature.", "While one sign of carrier conducts, the coefficient depends on how the relaxation time changes with energy, and not on its length. The second set of values has scattering in proportion to the density of states, which in doped crystals missed measurements by more, nearly always falling short, and sometimes had the wrong sign.", "Doping only moves the Fermi level in the static crystal's bands, which is crude at 10²¹ per cm³. Phonon drag and polarons are left out, and whether the crystal can be so doped or so heated isn't calculated."], "caution": "Some of these results are doubtful; see the notes after them.", "structure": {"cell": {"a": 6.372, "b": 12.17, "c": 7.711, "beta": 126.73}, "sites": [["Ba", "2a", 0, 0, 0], ["Ba", "4e", 0.2731, 0.1611, 0.6666], ["P", "4e", 0.1764, 0.7054, 0.3473], ["P", "4e", 0.32, 0.6263, 0.9686], ["P", "4e", 0.4319, 0.6075, 0.3045]], "relaxed_in": "r²SCAN+rVV10", "starting_structure": "a calculated one from the Materials Project"}, "values": {"net_doping_per_cm3": [1e+18, 1e+19, 1e+20, 1e+21], "seebeck_coefficient_microvolt_per_K": {"300 K": [-416, -225, -77, -41], "600 K": [-510, -314, -139, -68], "900 K": [-564, -378, -196, -91]}, "seebeck_coefficient_with_scattering_by_density_of_states_microvolt_per_K": {"300 K": [-369, -181, -51, 21], "600 K": [-457, -262, -89, 36], "900 K": [-504, -309, -122, 24]}, "seebeck_coefficient_by_axis_microvolt_per_K": {"best conducting": {"300 K": [-417, -226, -77, -34], "600 K": [-508, -312, -133, -56], "900 K": [-554, -367, -182, -78]}, "second": {"300 K": [-414, -222, -76, -48], "600 K": [-510, -315, -144, -81], "900 K": [-574, -387, -209, -103]}, "third": {"300 K": [-420, -228, -79, -42], "600 K": [-517, -321, -148, -70], "900 K": [-573, -392, -212, -93]}}, "conductivity_over_relaxation_time_1e18_per_ohm_m_s": {"300 K": [0.055, 0.54, 5.2, 34], "600 K": [0.052, 0.52, 5.0, 31], "900 K": [0.048, 0.47, 4.4, 28]}, "conductivity_over_relaxation_time_by_axis_1e18_per_ohm_m_s": {"best conducting": {"300 K": [0.085, 0.84, 8.1, 40], "600 K": [0.08, 0.8, 7.6, 37], "900 K": [0.072, 0.7, 6.5, 34]}, "second": {"300 K": [0.051, 0.5, 4.6, 38], "600 K": [0.047, 0.47, 4.5, 35], "900 K": [0.044, 0.43, 4.1, 31]}, "third": {"300 K": [0.029, 0.29, 2.9, 23], "600 K": [0.028, 0.28, 2.8, 21], "900 K": [0.028, 0.27, 2.6, 19]}}, "undoped_seebeck_coefficient_microvolt_per_K": {"600 K": -388, "900 K": -273}, "undoped_seebeck_coefficient_with_scattering_by_density_of_states_microvolt_per_K": {"600 K": -894, "900 K": -616}, "undoped_seebeck_coefficient_by_axis_microvolt_per_K": {"best conducting": {"600 K": -469, "900 K": -290}, "second": {"600 K": -446, "900 K": -344}, "third": {"600 K": -131, "900 K": -139}}, "undoped_conductivity_over_relaxation_time_1e18_per_ohm_m_s": {"600 K": 0.00011, "900 K": 0.0078}, "undoped_conductivity_over_relaxation_time_by_axis_1e18_per_ohm_m_s": {"best conducting": {"600 K": 0.00016, "900 K": 0.011}, "second": {"600 K": 9.4e-05, "900 K": 0.0069}, "third": {"600 K": 7e-05, "900 K": 0.0051}}, "undoped_carriers_of_each_sign_per_cm3": {"600 K": 1400000000000000.0, "900 K": 1.2e+17}, "fermi_level_above_the_conduction_band_bottom_eV": {"300 K": [-0.06, 0.01, 0.13, 0.44], "600 K": [-0.18, -0.05, 0.11, 0.41], "900 K": [-0.32, -0.14, 0.07, 0.38]}, "conductivity_mass_in_electron_masses": {"300 K": [0.52, 0.52, 0.54, 0.84], "600 K": [0.54, 0.54, 0.57, 0.91], "900 K": [0.6, 0.6, 0.64, 1.0]}, "seebeck_mass_in_electron_masses": {"300 K": [0.55, 0.55, 0.58, 1.4], "600 K": [0.57, 0.57, 0.59, 1.2], "900 K": [0.62, 0.63, 0.67, 1.1]}, "highest_power_factor_over_relaxation_time_1e10_W_per_m_K2_s": {"300 K": 5.6, "600 K": 15, "900 K": 23}, "doping_at_that_power_factor_per_cm3": {"300 K": 1e+21, "600 K": 1e+21, "900 K": 8e+20}, "seebeck_coefficient_at_that_power_factor_microvolt_per_K": {"300 K": -41, "600 K": -68, "900 K": -98}, "with_a_coefficient_of_at_least_100_microvolt_per_K": {"highest_power_factor_over_relaxation_time_1e10_W_per_m_K2_s": {"300 K": 3.4, "600 K": 9.6, "900 K": 23}, "doping_at_that_power_factor_per_cm3": {"300 K": 4e+19, "600 K": 1e+20, "900 K": 7e+20}, "seebeck_coefficient_at_that_power_factor_microvolt_per_K": {"300 K": -126, "600 K": -129, "900 K": -101}}, "gap_of_these_bands_eV": 1.12}, "ground_state": {"method": "r²SCAN+rVV10", "program": "dft", "energy_above_hull_meV_per_atom": 0, "magnetic_order": "none"}, "notes_on_the_results": {"notes": ["The bands are r²SCAN's, corrected by a fit to HSE06's own levels at 37 k-points. Near the edges the fit misses a point that is left out of it by about 6 meV, on average.", "The bands have a gap of 1.12 eV, against a gap of 0.75 eV in r²SCAN with spin–orbit coupling.", "The sums count the calculated bands' states within 1.2 eV of the band edges, with BoltzTraP2's limit on the Fermi function's argument (fd._FD_XMAX) set to 60. For the second set, our script finds the mean squared velocity at each energy in bins of 0.005 meV, on up to eight randomly shifted k-meshes.", "BoltzTraP2 interpolated the bands from 918 k-points that symmetry leaves distinct, and misses further points near the edges by about 1 meV. The crystal's lattice planes lie up to 12.2 Å apart, so each k-point near a band edge was put on a line of 16 across the zone, at right angles to those planes. As a check, the sums were repeated with lines of half as many, and with a Fourier series that is smoother from one line to the next, each time with other random shifts. That changes the given tables of Seebeck coefficients and conductivities by 3% or less, with a coefficient's size taken as at least 86 μV/K and at most 500.", "The undoped crystal's own electrons and holes change the coefficient by 10 μV/K or more up to 10¹⁸ per cm³ at 900 K, and the second set's often at heavier doping and lower temperature too. Those values hang on the gap, and on giving electrons and holes the same relaxation time.", "The undoped values hang on the gap, and the coefficient above all on the assumption that electrons and holes have the same relaxation time. At 600 K they hold only for a perfect crystal, since a real one's defects can outnumber so few carriers. At 300 K so few carriers cross the gap that they aren't given.", "The highest power factor is sought among the dopings of 10¹⁷ to 10²¹ per cm³ that give the coefficient the carriers' own sign, and leave the Fermi level within 0.5 eV of the gap. At 300 and 600 K it is still rising at one of those limits. At 300, 600 and 900 K its coefficient is under 100 μV/K in size, so the carriers' own conduction of heat would leave a poor thermoelectric.", "The remaining notes are on the crystal's structure and ground state.", "At its size, the gap in r²SCAN+rVV10 is typically 20 to 40% too narrow, by our tests, and can be under half the real one."]}, "run_times": {"this_property": ["r²SCAN single point (18 atoms, 18 k-points): 11 s on 4 vCPUs (AMD EPYC).", "r²SCAN single point (18 atoms, 84 k-points): 12 s on 16 vCPUs (AMD EPYC).", "r²SCAN single point with band energies (18 atoms, 48 k-points, bands at 122 k-points): 20 s on 16 vCPUs (AMD EPYC).", "r²SCAN single point with band energies (18 atoms, 48 k-points, bands at 5 k-points): 21 s on 4 vCPUs (AMD EPYC).", "r²SCAN+SOC single point with band energies, 13 runs (18 atoms, 40 k-points): from 19 s (bands at 7 k-points) to 5.9 min (bands at 101 k-points) on 16 vCPUs, summing to 26 min.", "Gaussian-process model of a hybrid's correction to the bands, 3 runs: 1 s each on 4 vCPUs (AMD EPYC), summing to 3 s.", "HSE06+SOC single point with band energies, 2 runs (18 atoms, 12 k-points, light settings): 2.1 min (bands at 12 k-points) and 2.8 min (bands at 18 k-points) on 32 vCPUs (AMD EPYC).", "BoltzTraP2, band interpolation and Boltzmann transport, 3 runs (18 atoms, 12 bands): from 11 s (490 irreducible k-points) to 22 s (918 irreducible k-points) on 4 vCPUs (AMD EPYC), summing to 52 s.", "Together these used 9.7 vCPU-hours."]}}